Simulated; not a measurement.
{"formula": "Y6Bi2SbTe3", "space_group": "C2/m", "property": "relaxed structure and formation energy", "method": {"name": "r²SCAN+rVV10", "program": "our DFT code"}, "notes": ["A learned potential took the relaxation's first steps, and DFT finished it. No distortion of lower symmetry was looked for, except any that an order of spins or orbitals brings, so the crystal may be unstable against one.", "The values with spin–orbit coupling rest on a further run, with no atom moved. All the others leave it out. In our tests on six compounds, our DFT code and VASP differed by 0.01 eV per atom on average in the coupling's effect on the formation energy.", "The hull is built from a list of measured and predicted phases of these elements, in the same method. Most of those were relaxed by a learned potential and then loosely by DFT, which in a few left the potential's cell as it was.", "In our tests the cohesive energies of 22 transition metals missed by 0.4 eV per atom on average, and a compound carries its elements' errors in proportion.", "Without spin–orbit coupling, which lowers free atoms of Tl, Pb, Bi and Po, the cohesive energy is too high.", "The states at the Fermi level are averaged over about 0.1 eV.", "A label such as Y1 counts that element's sites, in the structure's order.", "The formation energy is relative to hcp Y (ferromagnetic in r²SCAN+rVV10, unlike the real metal; the moments lower that metal by about 40 meV per Y atom), rhombohedral Bi, rhombohedral Sb and trigonal Te.", "Our list of phases has no other structure of this formula, so none was compared."], "structure": {"cell": {"a": 19.094, "b": 4.386, "c": 8.767, "beta": 102.92}, "sites": [["Y", "4i", 0.163, 0, 0.0829], ["Y", "4i", 0.1671, 0, 0.5818], ["Y", "4i", 0.5001, 0, 0.2408], ["Bi", "4i", 0.3335, 0, 0.6665], ["Sb", "2a", 0, 0, 0], ["Te", "2c", 0, 0, 0.5], ["Te", "4i", 0.3321, 0, 0.1663]], "relaxed_in": "r²SCAN+rVV10", "before_relaxation": {"source": "a calculated one from the Alexandria database", "space_group": "C2/m", "cell": {"a": 19.244, "b": 4.414, "c": 8.814, "beta": 103.14}, "sites": [["Y", "4i", 0.1626, 0, 0.0818], ["Y", "4i", 0.1664, 0, 0.5823], ["Y", "4i", 0.4997, 0, 0.2406], ["Bi", "4i", 0.3333, 0, 0.6665], ["Sb", "2a", 0, 0, 0], ["Te", "2c", 0, 0, 0.5], ["Te", "4i", 0.3319, 0, 0.1662]]}}, "values": {"formation_energy_eV_per_atom": -1.42, "energy_above_hull_meV_per_atom": 6, "cohesive_energy_eV_per_atom": 4.87, "band_gap_eV": 0.0, "states_at_fermi_level_per_eV_per_atom": 0.39, "unenhanced_sommerfeld_coefficient_mJ_per_K2_per_mol_of_atoms": 0.92, "density_g_per_cm3": 6.76, "volume_Å3_per_atom": 29.82, "magnetic_order": "none", "formation_energy_with_spin_orbit_eV_per_atom": -1.407, "band_gap_with_spin_orbit_eV": 0.0, "states_at_fermi_level_with_spin_orbit_per_eV_per_atom": 0.4, "dimensions_of_bonding": 3, "is_polar": false, "nearest_neighbours_Å": {"Y–Sb": 3.03, "Y–Bi": 3.09, "Y–Te": 3.11}, "neighbours": {"Y1": "1 Sb at 3.03 Å, 2 Bi at 3.09 Å and 3 Te (2 at 3.11 and 1 at 3.15 Å)", "Y2": "3 Bi (2 at 3.09 and 1 at 3.10 Å) and 3 Te at 3.11 Å", "Y3": "2 Sb at 3.04 Å, 1 Bi at 3.10 Å and 3 Te (1 at 3.13 and 2 at 3.16 Å)", "Bi": "6 Y (4 at 3.09 and 2 at 3.10 Å) [octahedron]", "Sb": "6 Y (2 at 3.03 and 4 at 3.04 Å) [octahedron]", "Te1 and Te2": "6 Y at 3.11 to 3.16 Å [TeY₆ octahedron]"}, "lowest_mixture_of_other_formulas": [{"formula": "Y4Bi3Te", "space_group": "I4/mmm", "share_of_atoms": 0.444, "formation_energy_eV_per_atom": -1.272, "structure_is_from": "Alexandria"}, {"formula": "Y2SbTe", "space_group": "R-3m", "share_of_atoms": 0.333, "formation_energy_eV_per_atom": -1.527, "structure_is_by_analogy": true}, {"formula": "YTe", "space_group": "P6_3/mmc", "share_of_atoms": 0.222, "formation_energy_eV_per_atom": -1.578, "structure_is_by_analogy": true}], "energy_above_that_mixture_meV_per_atom": 6}, "notes_on_the_results": {"notes": ["Through its 3 Te, each Y shares edges with 3 Y, and corners with 9 Y (Y–Te–Y 87 to 180°). That count leaves out Bi and Sb.", "The YTe in the mixture lies 35 meV per atom below a measured form, which is in space group Fm-3m (COD 9008769).", "No lower state came from starting with parallel spins. The first, coarse run had moments, which died in the relaxation."], "on_the_method": {"known_error": "On compounds with a large volume per atom in our tests, it missed measured formation enthalpies by 0.06 eV per atom and volumes by 1.7% on average. Its competing phases and elements may have used any of our builds. Put on one zero, their energies agreed within 0.13 meV per atom in nine of ten, but about one magnetic run in fifty ended in another state."}}, "run_times": {"relaxation_and_ground_state": ["The learned potential PET-MAD, first guess at the structure, which DFT may not use (12 atoms): 14 s on 4 vCPUs (AMD EPYC).", "Our DFT code, r²SCAN+rVV10 single point (12 atoms, 24 k-points, spin-polarised): 21 s on 4 vCPUs (AMD EPYC).", "Our DFT code, r²SCAN+rVV10 single point, 4 runs (12 atoms): from 6 s (96 k-points, light settings) to 12 s (288 k-points) on 16 vCPUs (AMD EPYC), summing to 37 s.", "Our DFT code, r²SCAN+rVV10 relaxation, 3 runs (12 atoms): from 25 s (288 k-points, 4 steps) to 29 s (120 k-points, spin-polarised, 5 steps) on 16 vCPUs (AMD EPYC), summing to 80 s.", "Our DFT code, r²SCAN+rVV10 single point with band energies (12 atoms, 144 k-points, bands at 204 k-points): 20 s on 16 vCPUs (AMD EPYC).", "Our DFT code, r²SCAN+rVV10 single point with density of states (12 atoms, 64 k-points, 512-point k-mesh for the density of states): 15 s on 16 vCPUs (AMD EPYC).", "Our DFT code, r²SCAN+rVV10+SOC single point with density of states (12 atoms, 64 k-points, 512-point k-mesh for the density of states): 60 s on 16 vCPUs (AMD EPYC).", "Together these used 59 vCPU-minutes."]}}